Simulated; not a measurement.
{"material": "amorphous AlYO₃ on monolayer MoS₂", "family": "amorphous insulators on monolayer channels", "design": {"channel": "MoS2", "host": "Y", "guest": "Al", "share": 0.5, "nitrogen": 0}, "what": "one cell of amorphous AlYO₃", "formula": "Al22Y22O66", "method": "Quenched from the melt with the learned potential PET-MAD, which also gave the vibrations, and relaxed with its cell in r²SCAN (our DFT code). The gap with vibrations is from one snapshot, so its difference from the gap at rest is noisy. A gap is at Γ. It passes over one filled level for every 20 anions, and up to as many empty ones that are spread over fewer than ten atoms. The optical permittivity is from r²SCAN in VASP.", "check_against_measurements": {"summary": "This method failed its check, against 20 barriers for holes by photoemission on MoS₂ and WS₂ of one or more layers. A change of insulator was 1.31 eV off (root mean square), where 0.5 was allowed and predicting no change gives 1.28. The values were 1.0 eV off, and the worst, one each of TiO₂ and ZnO, 2.5 eV. Three changes of channel on silica were 0.95 eV off, against 0.57. Six conduction edges by internal photoemission were from 0.4 eV too low to 1.4 eV too high. These figures are from before hydrogen was tethered to the anions in the melt. The channel's gap, which the barrier for electrons subtracts, is unchecked, as are the density, the permittivity and the bonds.", "properties": {}}, "caveats": ["By our own rule, a cell is partly crystallised if its cations' strongest Bragg peak is over half a perfect crystal's. Glassy ones have 0.15 to 0.4 of it, and some lie between.", "The hybrid's gaps of these glasses can miss those of real films by about 2 eV either way. Silica's is 9.9 eV against a measured 8.9 (Afanas'ev and Stesmans, 2000)."], "quench_ps": 13.8, "partly_crystallised": false, "density_g_cm3": 3.995, "optical_permittivity_zz": 3.149, "gap_ev": {"r2scan": 4.327, "hse06": 5.324, "dielectric_dependent_pbe0": 6.688, "dielectric_dependent_pbe0_with_vibrations": 6.553}, "cations": {"Al": {"anions_around": 4.273, "median_bond_angstrom": 1.773}, "Y": {"anions_around": 6.545, "median_bond_angstrom": 2.32}}, "largest_force_left_ev_angstrom": 0.014, "structure_from_learned_potential": {"lattice_angstrom": [[11.456, 0.0, 0.0], [0.0, 11.456, 0.0], [0.0, 0.0, 11.456]], "sites_fractional": [["Al", 0.2464, 0.2109, 0.8634], ["O", 0.4497, 0.8553, 0.474], ["O", 0.6712, 0.7815, 0.4378], ["Y", 0.9523, 0.9901, 0.1499], ["O", 0.5094, 0.4794, 0.2351], ["Y", 0.6707, 0.5117, 0.0862], ["O", 0.0777, 0.3822, 0.0381], ["O", 0.3133, 0.4874, 0.3855], ["Y", 0.2118, 0.9612, 0.0109], ["O", 0.7511, 0.6086, 0.9376], ["O", 0.0093, 0.6872, 0.8497], ["O", 0.7578, 0.427, 0.6977], ["O", 0.5727, 0.17, 0.7328], ["Y", 0.3916, 0.4955, 0.8602], ["O", 0.2264, 0.7554, 0.5458], ["Al", 0.3536, 0.7904, 0.763], ["Y", 0.9964, 0.9281, 0.7924], ["Y", 0.8314, 0.7535, 0.3015], ["Y", 0.4255, 0.7289, 0.0913], ["O", 0.9601, 0.4409, 0.8171], ["Y", 0.6773, 0.0134, 0.734], ["O", 0.917, 0.2087, 0.4223], ["O", 0.1582, 0.3228, 0.8131], ["Y", 0.625, 0.7265, 0.8598], ["O", 0.4292, 0.2724, 0.4357], ["Al", 0.4855, 0.9432, 0.9619], ["O", 0.7052, 0.2381, 0.2914], ["Al", 0.1544, 0.6887, 0.9052], ["O", 0.8419, 0.4265, 0.1075], ["Y", 0.1402, 0.7198, 0.2037], ["O", 0.0223, 0.9071, 0.987], ["O", 0.5066, 0.7345, 0.2659], ["Y", 0.0306, 0.8874, 0.4718], ["Al", 0.6294, 0.5029, 0.6387], ["Y", 0.8945, 0.5878, 0.6994], ["O", 0.2954, 0.613, 0.1822], ["Al", 0.9848, 0.4595, 0.1385], ["Al", 0.7211, 0.9252, 0.0255], ["O", 0.2077, 0.9622, 0.4374], ["O", 0.3166, 0.1792, 0.7199], ["O", 0.3485, 0.0813, 0.2829], ["O", 0.3773, 0.2969, 0.928], ["Al", 0.0923, 0.2471, 0.1244], ["O", 0.7648, 0.2647, 0.8974], ["O", 0.4748, 0.1562, 0.1096], ["Y", 0.8915, 0.7179, 0.9935], ["Al", 0.8436, 0.3357, 0.7892], ["O", 0.1131, 0.1477, 0.2636], ["O", 0.6447, 0.4376, 0.4958], ["O", 0.5049, 0.5896, 0.9777], ["Al", 0.3505, 0.2437, 0.0736], ["Al", 0.4591, 0.0284, 0.2003], ["O", 0.34, 0.9193, 0.6707], ["Al", 0.8974, 0.111, 0.6301], ["O", 0.9413, 0.4746, 0.5525], ["O", 0.8246, 0.8323, 0.1305], ["Al", 0.5459, 0.8473, 0.359], ["O", 0.768, 0.0477, 0.1106], ["O", 0.1521, 0.2957, 0.4578], ["O", 0.4337, 0.8166, 0.8874], ["O", 0.8579, 0.046, 0.7664], ["Y", 0.4586, 0.2742, 0.6291], ["Al", 0.2103, 0.0319, 0.2995], ["O", 0.2018, 0.5435, 0.9038], ["O", 0.0143, 0.7383, 0.3456], ["O", 0.3305, 0.3441, 0.1837], ["Y", 0.593, 0.5827, 0.3665], ["O", 0.6143, 0.3311, 0.0731], ["Y", 0.0966, 0.3771, 0.6316], ["Al", 0.0463, 0.2523, 0.3574], ["O", 0.5938, 0.8458, 0.6945], ["O", 0.0145, 0.018, 0.6062], ["O", 0.9169, 0.2596, 0.669], ["O", 0.3768, 0.0385, 0.8971], ["O", 0.7017, 0.6448, 0.6684], ["Al", 0.1271, 0.7137, 0.6592], ["O", 0.5169, 0.4355, 0.7241], ["Al", 0.0938, 0.4316, 0.8968], ["Al", 0.3526, 0.4861, 0.2372], ["O", 0.5778, 0.9832, 0.292], ["Al", 0.3039, 0.0352, 0.7602], ["O", 0.1663, 0.0483, 0.8325], ["Al", 0.296, 0.3469, 0.4475], ["O", 0.9895, 0.774, 0.6326], ["O", 0.3855, 0.6455, 0.7367], ["O", 0.8933, 0.9476, 0.3432], ["O", 0.5202, 0.6232, 0.5453], ["Y", 0.7944, 0.2428, 0.0932], ["O", 0.0375, 0.3555, 0.243], ["O", 0.2207, 0.764, 0.0217], ["Y", 0.5289, 0.2865, 0.261], ["O", 0.1407, 0.5644, 0.6533], ["O", 0.7574, 0.0934, 0.5593], ["O", 0.5938, 0.8338, 0.0324], ["O", 0.4005, 0.9294, 0.0975], ["Y", 0.5728, 0.2165, 0.9187], ["O", 0.3016, 0.3954, 0.5975], ["O", 0.2141, 0.1803, 0.0338], ["Al", 0.6094, 0.7464, 0.5812], ["O", 0.7377, 0.5985, 0.252], ["O", 0.1978, 0.7815, 0.7848], ["Al", 0.3112, 0.8837, 0.5195], ["O", 0.9704, 0.167, 0.0842], ["O", 0.7801, 0.8521, 0.8933], ["O", 0.009, 0.6112, 0.1196], ["Y", 0.3298, 0.582, 0.5612], ["O", 0.6153, 0.0246, 0.9279], ["Y", 0.8137, 0.3468, 0.5138], ["Y", 0.7552, 0.0766, 0.3697], ["O", 0.151, 0.9258, 0.2003]]}, "structure_after_r2scan": {"lattice_angstrom": [[11.606, -0.468, -0.528], [-0.468, 11.174, 0.108], [-0.528, 0.108, 11.6]], "sites_fractional": [["Al", 0.2399, 0.215, 0.8633], ["O", 0.4348, 0.8366, 0.4645], ["O", 0.6713, 0.7854, 0.443], ["Y", 0.9717, 0.0012, 0.1578], ["O", 0.4802, 0.4502, 0.2396], ["Y", 0.6768, 0.4958, 0.0844], ["O", 0.0772, 0.3937, 0.0296], ["O", 0.3136, 0.4838, 0.3896], ["Y", 0.2165, 0.969, 0.0149], ["O", 0.7413, 0.6166, 0.9534], ["O", 0.0053, 0.7046, 0.8467], ["O", 0.7535, 0.4048, 0.6838], ["O", 0.5612, 0.1459, 0.7312], ["Y", 0.3736, 0.4885, 0.8273], ["O", 0.2296, 0.7617, 0.5452], ["Al", 0.3567, 0.799, 0.7605], ["Y", 0.0227, 0.9228, 0.7745], ["Y", 0.8396, 0.7487, 0.2998], ["Y", 0.4169, 0.7108, 0.0888], ["O", 0.9583, 0.4332, 0.8092], ["Y", 0.6931, 0.0143, 0.7772], ["O", 0.9023, 0.2226, 0.377], ["O", 0.1576, 0.3284, 0.8085], ["Y", 0.6086, 0.7219, 0.8737], ["O", 0.3795, 0.2546, 0.4651], ["Al", 0.4904, 0.9403, 0.9807], ["O", 0.6642, 0.2368, 0.345], ["Al", 0.1525, 0.6944, 0.8995], ["O", 0.846, 0.4151, 0.1053], ["Y", 0.1438, 0.7258, 0.2029], ["O", 0.0262, 0.9186, 0.984], ["O", 0.4967, 0.7161, 0.2734], ["Y", 0.0425, 0.8992, 0.4678], ["Al", 0.6349, 0.496, 0.6391], ["Y", 0.9073, 0.5807, 0.681], ["O", 0.2801, 0.6053, 0.1834], ["Al", 0.9904, 0.4626, 0.1265], ["Al", 0.7195, 0.9231, 0.052], ["O", 0.2208, 0.9801, 0.4444], ["O", 0.3357, 0.2038, 0.7423], ["O", 0.3686, 0.086, 0.2967], ["O", 0.3706, 0.3116, 0.9383], ["Al", 0.1166, 0.2686, 0.1283], ["O", 0.7845, 0.2121, 0.8609], ["O", 0.4664, 0.177, 0.129], ["Y", 0.8932, 0.7389, 0.9843], ["Al", 0.8466, 0.3167, 0.7688], ["O", 0.1197, 0.1544, 0.2755], ["O", 0.6044, 0.4063, 0.5037], ["O", 0.4885, 0.5834, 0.9718], ["Al", 0.3475, 0.2566, 0.0777], ["Al", 0.4607, 0.0336, 0.2043], ["O", 0.353, 0.9356, 0.6724], ["Al", 0.8977, 0.0949, 0.6201], ["O", 0.9213, 0.4631, 0.537], ["O", 0.8353, 0.8329, 0.1327], ["Al", 0.5407, 0.8366, 0.3651], ["O", 0.7797, 0.0503, 0.1402], ["O", 0.1335, 0.3068, 0.4677], ["O", 0.4359, 0.8195, 0.8909], ["O", 0.8685, 0.0065, 0.7425], ["Y", 0.4752, 0.2799, 0.6322], ["Al", 0.224, 0.0487, 0.3076], ["O", 0.2043, 0.5534, 0.8957], ["O", 0.024, 0.746, 0.3364], ["O", 0.2767, 0.3332, 0.1778], ["Y", 0.5856, 0.5688, 0.3644], ["O", 0.6385, 0.3191, 0.0238], ["Y", 0.0751, 0.3777, 0.6244], ["Al", 0.0412, 0.2637, 0.3455], ["O", 0.6115, 0.8365, 0.7011], ["O", 0.0247, 0.0298, 0.5979], ["O", 0.919, 0.248, 0.6594], ["O", 0.3929, 0.0437, 0.9083], ["O", 0.728, 0.6373, 0.66], ["Al", 0.1342, 0.7147, 0.6485], ["O", 0.5306, 0.4401, 0.7382], ["Al", 0.0954, 0.4329, 0.8885], ["Al", 0.3282, 0.4738, 0.2408], ["O", 0.5742, 0.9747, 0.2935], ["Al", 0.3255, 0.0499, 0.7658], ["O", 0.1849, 0.0523, 0.8232], ["Al", 0.2783, 0.3574, 0.4766], ["O", 0.0024, 0.7783, 0.619], ["O", 0.3913, 0.6594, 0.7228], ["O", 0.9006, 0.9452, 0.345], ["O", 0.5384, 0.6159, 0.5473], ["Y", 0.8042, 0.23, 0.0473], ["O", 0.0601, 0.3741, 0.2372], ["O", 0.219, 0.7697, 0.0218], ["Y", 0.4915, 0.2671, 0.3226], ["O", 0.1105, 0.565, 0.6644], ["O", 0.7664, 0.101, 0.5349], ["O", 0.5886, 0.8281, 0.0544], ["O", 0.4023, 0.9272, 0.1034], ["Y", 0.5351, 0.2092, 0.9069], ["O", 0.3061, 0.4278, 0.6129], ["O", 0.2125, 0.1777, 0.0247], ["Al", 0.6381, 0.7442, 0.5891], ["O", 0.7263, 0.5857, 0.2605], ["O", 0.2045, 0.7852, 0.7791], ["Al", 0.3212, 0.8956, 0.5216], ["O", 0.9846, 0.1784, 0.0875], ["O", 0.7562, 0.8698, 0.9141], ["O", 0.0049, 0.6208, 0.1094], ["Y", 0.3527, 0.6126, 0.54], ["O", 0.6183, 0.0362, 0.9607], ["Y", 0.7854, 0.3155, 0.4968], ["Y", 0.7586, 0.0736, 0.3451], ["O", 0.1648, 0.9391, 0.2019]]}, "run_times": ["r²SCAN and HSE06 on the channel in our DFT code, 2 runs (3 to 12 atoms): 8 to 30 s each on 16 vCPUs (AMD EPYC, Intel Xeon).", "melt, quench and vibrations of the glass with PET-MAD, 6 runs (110 atoms): 1,494 to 2,301 s each on 4 vCPUs (AMD EPYC).", "r²SCAN relaxation of the glass in our DFT code, 6 runs (110 atoms): 90 to 662 s each on 16 vCPUs (AMD EPYC, Intel Xeon).", "levels of the glass in our DFT code, once with HSE06 and twice with dielectric-dependent PBE0, 6 runs (110 atoms): 173 to 328 s each on 16 vCPUs (AMD EPYC, Intel Xeon).", "melt and quench of the film with PET-MAD, 16 runs (132 atoms): 1,125 to 2,177 s each on 4 vCPUs (AMD EPYC, Intel Xeon).", "relaxation of the sheet on the film with PET-MAD and D3, 16 runs (168 atoms): 234 to 1,370 s each on 4 vCPUs (AMD EPYC, Intel Xeon).", "r²SCAN+rVV10 relaxation of the stack in our DFT code, 16 runs (168 atoms): 54 to 119 s each on 16 vCPUs (AMD EPYC)."]}